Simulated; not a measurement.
{"formula": "La5Ru2Au", "space_group": "I4/mcm", "property": "plasma frequency and Fermi velocity", "method": {"name": "r²SCAN", "program": "The DFT code and BoltzTraP2 26.3.1", "known_error": "In our tests on 28 metals, its plasma frequencies missed the measured ones by 13% in the median and were mostly too high, most of all in the magnets Fe and FeSn, at 1.7 and 2.6 times the measured."}, "notes": ["BoltzTraP2 interpolated the bands from 851 irreducible k-points. The sums over the Fermi surface are at 300 K, without spin–orbit coupling. The plasma frequency is Drude's, unscreened. All electrons are taken to have one mean free path λ, which isn't calculated. Correlations that make electrons heavier are left out."], "structure": {"cell": {"a": 7.893, "c": 14.145}, "sites": [["La", "4c", 0, 0, 0], ["La", "16l", 0.1659, 0.6659, 0.1324], ["Ru", "8h", 0.3582, 0.8582, 0], ["Au", "4a", 0, 0, 0.25]], "relaxed_in": "r²SCAN", "starting_structure": "a calculated one from the Alexandria database"}, "values": {"plasma_frequency_eV": 2.49, "rms_fermi_velocity_1e5_m_per_s": 3.12, "resistivity_times_mean_free_path_1e-16_ohm_m2": 26.9, "lowest_plasma_frequency_eV": 2.43, "highest_plasma_frequency_eV": 2.61, "resistivity_times_mean_free_path_along_best_axis_1e-16_ohm_m2": 25.9, "resistivity_times_mean_free_path_along_worst_axis_1e-16_ohm_m2": 27.5}, "ground_state": {"method": "r²SCAN", "program": "dft", "energy_above_hull_meV_per_atom": 20, "magnetic_order": "none"}, "notes_on_the_results": {"notes": ["The plasma frequency is 2.43 eV in the ab plane and 2.61 along c, with a root mean square of 2.49. On their own k-mesh, these sums have 0.67 states per eV and atom at the Fermi level.", "The resistivity times λ is 27.5 × 10⁻¹⁶ Ω m² in the ab plane and 25.9 along c, with a harmonic mean of 26.9."]}, "run_times": {"this_property": ["r²SCAN single point with band energies, 9 runs (16 atoms, 5×5×5 k-mesh): from 15 s (bands at 27 k-points) to 93 s (bands at 851 k-points) on 16 vCPUs (AMD EPYC), summing to 7.3 min.", "BoltzTraP2, band interpolation and Boltzmann transport, 5 runs (16 atoms, 10 bands): from 2 s (27 irreducible k-points) to 8 s (851 irreducible k-points) on 4 vCPUs (AMD EPYC), summing to 18 s.", "Together these used 2.0 vCPU-hours."]}}